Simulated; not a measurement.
{"formula": "KBaMoF6", "space_group": "P-31c", "property": "refractive index and optical absorption", "method": {"name": "r²SCAN+U by independent particles, moved to HSE06's gap, without excitons, local fields, phonons or spin–orbit coupling", "program": "dft", "known_error": "We have no test on magnets, and in our tests on 54 other crystals with direct gaps over 1.2 eV, it missed the refractive index measured below the gap by 3% on average."}, "notes": ["In a magnet one shift for all transitions is crude, and those within an ion's own shell, which colour many such crystals, are missing.", "The onsets share the error of HSE06's gap. In our one test on a magnet of a 4d or 5d metal HSE06's gap was about 2 eV wider than the measured one, and in 44 magnetic insulators of 3d metals it missed by 0.7 eV on average.", "The remaining notes are on the crystal's structure and ground state.", "The gap in r²SCAN+U may be too narrow, but a U on Mo or W can also open a gap in a crystal that is really a metal.", "r²SCAN+U can choose the wrong magnetic order, or give one to a crystal that really has none."], "caution": "Some of these results are doubtful; see the notes after them.", "structure": {"cell": {"a": 6.568, "c": 8.337}, "sites": [["K", "2b", 0, 0, 0], ["Ba", "2c", "1/3", "2/3", 0.25], ["Mo", "2d", "2/3", "1/3", 0.25], ["F", "12i", 0.0632, 0.3946, 0.6238]], "relaxed_in": "r²SCAN+U (U = 2.7 eV on Mo)", "starting_structure": "a calculated one from the Alexandria database"}, "values": {"refractive_index_at_long_wavelengths": 1.53, "electronic_permittivity": 2.36, "refractive_index_at_589_nm": 1.55, "refractive_index_at_589_nm_by_polarisation": {"across c": 1.56, "along c": 1.53}, "birefringence_at_long_wavelengths": 0.028, "birefringence_at_589_nm": 0.029, "abbe_number": 63, "onset_of_direct_absorption_at_1_per_μm_eV": 6.09, "onset_above_band_gap_eV": 1.96, "onset_of_direct_absorption_at_10_per_μm_eV": 8.08, "direct_absorption_at_589_nm_per_μm": 0, "efficiency_of_an_ideal_solar_cell_0.5_μm_thick_by_direct_absorption_percent": 0.0}, "ground_state": {"method": "r²SCAN+U", "program": "dft", "energy_above_hull_meV_per_atom": 44, "magnetic_order": "ferromagnetic", "kind_of_order_is_decided_in_this_method": false}, "notes_on_the_results": {"notes": ["Every transition is moved up by 0.08 eV, which makes the least direct gap 4.38 eV, as in HSE06. The band gap in HSE06 is 4.14 eV, and without a phonon or the flip of a spin nothing is absorbed between the two.", "The transition across r²SCAN+U's least direct gap, at Γ, is forbidden or nearly so: its Kane energy 2|p|²/m is under 0.01 eV. The first transition at that point whose mean Kane energy is 1 eV or more lies 2.99 eV higher.", "Direct absorption that is under 1 per μm, but can still matter in a thick piece, begins at the least direct gap of 4.38 eV.", "Some polarisation reaches 1 per μm at 5.43 eV, but from 5.46 to 6.09 eV none does, and only at 6.10 eV do they all. By axis, it is first reached at 5.43 eV across c and 6.10 eV along c. In between, the strongest absorption falls back to 0.19 per μm, at 5.72 eV.", "Up to 11 eV, the mean ε₂, smoothed by 0.1 eV, has peaks of 0.26 at 6.3 eV, 2.7 at 9.0 eV and 3.4 at 9.8 eV.", "A weaker band lies below the main absorption, and the onset at 1 per μm may be either's.", "The remaining notes are on the crystal's structure and ground state.", "The magnetic order is undecided, since the lowest states are too close to rank with confidence."]}, "run_times": {"this_property": ["HSE06 single point with band energies (18 atoms, 3×3×3 k-mesh, bands at 3 k-points, spin-polarised): 58 s on 16 vCPUs (Intel Xeon).", "PBEsol+U single point (18 atoms, 12 k-points, spin-polarised): 12 s on 4 vCPUs (Intel Xeon).", "HSE06 single point (18 atoms, 3×3×3 k-mesh, spin-polarised): 36 s on 16 vCPUs (Intel Xeon).", "r²SCAN+U single point with independent-particle optics (18 atoms, 150 k-points, 75-point k-mesh for the optics, 161 bands, k·p interpolation between the k-points, spin-polarised): 44 s on 16 vCPUs (Intel Xeon).", "r²SCAN+U single point with independent-particle optics (18 atoms, 150 k-points, 1 k-point for the optics, 55 empty bands, spin-polarised): 35 s on 16 vCPUs (Intel Xeon).", "Together these used 47 vCPU-minutes."]}}